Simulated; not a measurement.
{"property": "adsorption energy", "adsorbate": "CoCp(CO)2", "adsorbate_name": "dicarbonyl(cyclopentadienyl)cobalt", "adsorbate_formula": "C7H5CoO2", "surface": "α-cristobalite SiO₂(101) with 4.9 single silanols per nm²", "series": ["Adsorption of compounds of Co on α-cristobalite SiO₂(101) with 4.9 single silanols per nm², changing the ligands", "Adsorption of CoCp(CO)2 on hydroxylated crystalline oxides, changing the oxide", "Adsorption of CoCp(CO)2 on hydroxylated SiO₂, changing its form and face", "Adsorption of CoCp(CO)2 on the metals, nitrides and oxides that meet in selective deposition, changing the surface", "Adsorption of CoCp(CO)2 on α-cristobalite SiO₂(101), changing how the surface is ended"], "definition": "The energy of the slab with one adsorbate, less those of the relaxed clean slab and the free adsorbate, so that a negative one means binding. It has no zero-point, thermal or spin–orbit term.", "method": "Plane-wave PAW DFT, with a dipole correction and Gaussian smearing of 0.01 eV, extrapolated to none. r²SCAN+rVV10 relaxed the slabs at a cutoff of 570 eV with the Γ point. rev-vdW-DF2, RPBE-D3, HSE06-D3 and ωB97M-V are self-consistent single points on those structures, at 510 eV (570 for ωB97M-V). D3 is the dftd3 library's, with zero damping for RPBE and Becke–Johnson damping for HSE06. The free adsorbate is in a box, at Γ, relaxed from a conformer that the learned potential OrbMol chose. The DFT code's cutoffs are the middle of a smooth edge, and its single points have its search for lower electronic states. The slab's runs have no spin, and that with the adsorbate was tested for a magnetic state.", "slab": "The slab was cut from the bulk crystal, with two sheets of tetrahedra. Its lowest layers are held at the bulk's places, and their cut bonds are capped with H. Its top was annealed with the learned potential PET-MAD-S 1.6, and r²SCAN+rVV10 then chose among several forms. Its cell has 64 O, 32 Si and 16 H, and one adsorbate on one side, which is 0.61 per nm².", "search": "The learned potential PET-MAD with D3 and another learned potential proposed poses from 240 starts and 48 further moves. DFT took a few steps in 14 trials, and went on to relax 4. The search was for the whole molecule, and didn't look for its reactions, whose products may lie much lower. A further search with PET-MAD, from 80 more starts, let the molecule's ligands slip on its metal, and DFT's trials include its best whole poses. Starts were put in contact, so a barrier may lie between the gas and a structure here.", "known_errors": "Against 14 measured energies of small molecules on hydroxylated silica, r²SCAN+rVV10 failed our check. It missed them by 0.51 eV on average (95% of their mean), mostly binding too strongly, and changes between like cases by 0.30 eV (326%). The other methods' errors in the energies were 83% in rev-vdW-DF2, 78% in RPBE-D3, 101% in HSE06-D3 and 93% in ωB97M-V. All but one of those cases set a powder against the best site of a small patch of glass, which has deep hollows and strained Si. They leave out additions across a Si–O bond, by a rule made after the first results. On quartz, the one crystal, r²SCAN+rVV10's error was 5%. None of those adsorbates had Co. In 76 adsorptions of molecules on silicon and, less often, its oxide and nitride, mostly weak ones, the mean differences from our values corrected to CCSD(T) were 8% (0.05 eV) for r²SCAN+rVV10, 10% for rev-vdW-DF2, 12% for ωB97M-V, 15% for RPBE-D3 and 17% for HSE06-D3. In 70 random cases, two searches that were at least as thorough as this one differed by over 0.05 eV in five (by up to 1.2 eV, or about 50%), and in a sixth only one of them found a minimum with the molecule whole. So a lower structure is missed in a few per cent or more. In 25 cases, 1.3 to 2 times the area moved the energy by 0.02 eV on average (1%), and 0.19 at most. In 27 cases on nine crystalline faces, a slab half as thick again moved it by 0.01 eV on average (1%) and 0.08 at most, but on rutile TiO₂(110) the thickness moved it by up to 0.3 eV (12%).", "adsorption_energy_eV": {"r²SCAN+rVV10": -0.81, "rev-vdW-DF2": -0.73, "RPBE-D3": -0.73, "HSE06-D3": -0.83, "ωB97M-V": -0.75}, "agreement": "The 5 functionals agree on the sign. They span 0.10 eV, or 12% of r²SCAN+rVV10's value.", "log10_of_the_desorption_rate_per_s": {"about": "Only an estimate, which takes the binding energy for the barrier. Its prefactor of 1e16 per second is assumed, and could be off by two or three powers of ten. Each 0.1 eV of error in the energy is about another, and r²SCAN+rVV10 mostly binds too strongly, so the true rate is probably higher, and may lie outside the range. A reaction may come first.", "150 °C": {"r²SCAN+rVV10": 6, "range_over_the_functionals": [6, 7]}, "300 °C": {"r²SCAN+rVV10": 9, "range_over_the_functionals": [9, 10]}}, "in_r²SCAN+rVV10": {"geometry": {"about": "A bond here is a distance within 0.4 Å of the sum of two covalent radii, or 0.3 Å with H.", "binding": "No atom of it is within bonding distance of the surface. It accepts 1 hydrogen bond.", "hydrogen_bonds_ang": [{"surface O–H···O": 2.03}], "height_of_its_lowest_C_over_the_outermost_O_ang": 0.97, "its_most_changed_bonds_free_and_adsorbed_ang": {"Co–C": [[2.063, 2.085], [2.087, 2.067], [2.091, 2.095], [2.052, 2.055]], "C–C": [[1.423, 1.434], [1.437, 1.427], [1.415, 1.407], [1.405, 1.412]]}, "largest_move_in_the_slab_but_for_H_ang": {"O": 0.35}, "shortest_distance_to_its_periodic_images_ang": 8.17}, "parts_of_the_energy_eV": {"straining_the_slab": 0.21, "straining_the_adsorbate": 0.01, "joining_the_two_in_those_shapes": -1.03}, "rVV10's_term_within_the_whole_eV": -0.34, "bader_charges_e": {"net_on_the_adsorbate's_atoms": 0.07, "at_its_closest_bonds_before_and_after": {"surface H (which had bonds to 1 O)": [0.62, 0.64], "adsorbate O (which had bonds to 1 C)": [-1.19, -1.21]}}, "dipole_of_the_free_adsorbate_debye": 3.1, "shift_of_the_vacuum_level_on_adsorption_eV": -0.54, "other_relaxed_structures": [{"binding": "No atom of it is within bonding distance of the surface. It accepts 1 hydrogen bond.", "energy_from_the_same_zero_eV": -0.78}], "structure": {"about": "In Å, from the slab's nearest atom, with z along the outward normal.", "cell_ang": [[12.857, 0.0, 0.0], [-2.052, 12.692, 0.0], [0.0, 0.0, 29.0]], "adsorbate": ["Co 2.08 -3.78 1.88", "C 1.47 -5.36 0.65", "C 2.67 -5.69 1.29", "C 2.45 -5.63 2.71", "C 1.10 -5.29 2.95", "C 0.50 -5.08 1.67", "H 1.29 -5.31 -0.41", "H 3.61 -5.94 0.81", "H 3.20 -5.82 3.47", "H 0.63 -5.16 3.90", "H -0.52 -4.78 1.48", "C 3.56 -2.99 2.26", "O 4.56 -2.47 2.48", "C 1.21 -2.34 1.58", "O 0.63 -1.36 1.37"], "nearest_atoms_of_the_slab": ["H 0.00 0.00 0.00", "H 3.03 -2.97 -0.03", "O -2.07 -5.53 -0.25", "O 1.81 -3.78 -2.58", "O -0.66 -3.94 -1.70", "O 0.47 -7.24 -2.16", "O 3.04 -7.13 -1.69", "H 6.42 -2.18 0.31", "O -0.28 0.53 -0.75", "H -2.80 -6.14 -0.10", "O 3.45 -2.55 -0.81", "Si 1.77 -8.13 -1.78", "O 4.14 -4.76 -2.18", "Si 0.33 -3.13 -2.69", "Si 3.33 -3.37 -2.22", "H 3.32 -0.32 -0.36", "Si -1.94 -4.92 -1.75", "Si 4.05 -6.31 -2.67", "O 1.44 -8.83 -0.35", "O 0.46 -1.59 -2.22", "O 6.98 -2.57 -0.37", "O 3.29 0.64 -0.33", "H 7.07 -4.97 -0.54", "Si -0.40 -0.21 -2.20"]}}, "orbital_levels_from_the_vacuum_eV": {"about": "A thin slab's edges differ from a thick crystal's, and may be those of either face. An empty level within 1.2 eV of the vacuum is left out.", "r²SCAN+rVV10": {"clean_slab_over_the_whole_zone": {"highest_filled": -8.31, "lowest_empty": -1.59}, "free_adsorbate": {"highest_filled": -5.24, "lowest_empty": -2.22}, "with_the_adsorbate_on_the_mesh": {"highest_filled": -5.66, "lowest_empty": -2.56, "shares_of_those_on_the_adsorbate": [0.94, 0.99]}}, "HSE06": {"clean_slab_over_the_whole_zone": {"highest_filled": -9.17, "lowest_empty": -1.4}, "free_adsorbate": {"highest_filled": -5.78, "lowest_empty": -1.35}, "with_the_adsorbate_on_the_mesh": {"highest_filled": -6.14, "lowest_empty": -1.69, "shares_of_those_on_the_adsorbate": [0.93, 0.98]}}}, "runs_below": "They are those on the slab with its adsorbate, and any that ran out of memory. The references' had like inputs, and are left out with their warnings. The first steps were stopped after six on purpose, which the DFT code can call a failure.", "run_times": ["relaxations with a learned potential, and not DFT (127 atoms): 21 s on one shared H100.", "search for poses with the learned potential PET-MAD-S 1.6.0 and D3, 2 runs (127 atoms): 1,058 to 1,269 s each on 16 vCPUs (Intel Xeon).", "r²SCAN+rVV10 first steps from several poses in the DFT code, 4 runs (127 atoms): 388 to 560 s each on 8 vCPUs (AMD EPYC, Intel Xeon).", "r²SCAN+rVV10 relaxation, 4 runs (127 atoms): 270 to 602 s each on 8 vCPUs (AMD EPYC).", "r²SCAN+rVV10 single point, 2 runs (127 atoms): 358 to 548 s each on 8 vCPUs (AMD EPYC).", "rev-vdW-DF2 and RPBE single points (127 atoms): 64 s on 8 vCPUs (AMD EPYC).", "HSE06 single point (127 atoms): 21 s on one H200.", "ωB97M-V single point (127 atoms): 35 s on one H100."]}